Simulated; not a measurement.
{"formula": "C11H16BrN", "space_group": "P2_1", "property": "spin–orbit splittings at the band edges", "method": {"name": "r²SCAN with spin–orbit coupling", "program": "dft", "known_error": "In our tests on 11 semiconductors with no atom heavier than tellurium, r²SCAN's split-off energies were typically 5% under the measured ones (in Carrier and Wei, arXiv:cond-mat/0403409), while its gaps are usually too narrow, and its spin splittings have had only one test against measurement (Sakano et al., arXiv:1205.3005)."}, "notes": ["The bands, and so the gap, were made self-consistent with spin–orbit coupling, with no atom moved.", "Coordinates of k are in the reciprocal axes of the conventional cell.", "The remaining notes are on the crystal's structure and ground state.", "In a crystal of molecules, the gap in r²SCAN+rVV10 was typically 35 to 45% narrower than by G₀W₀ in our tests."], "structure": {"cell": {"a": 5.987, "b": 10.951, "c": 8.397, "beta": 100.79}, "sites": [["C", "2a", 0.0213, 0.0053, 0.2164], ["C", "2a", 0.017, 0.4489, 0.2686], ["C", "2a", 0.1001, 0.9108, 0.3437], ["C", "2a", 0.0973, 0.1794, 0.0578], ["C", "2a", 0.1503, 0.8732, 0.6537], ["C", "2a", 0.1304, 0.6828, 0.0172], ["C", "2a", 0.1127, 0.5, 0.4378], ["C", "2a", 0.1729, 0.0913, 0.1747], ["C", "2a", 0.2068, 0.5089, 0.8602], ["C", "2a", 0.2822, 0.5976, 0.9763], ["C", "2a", 0.3958, 0.8627, 0.7334], ["H", "2a", 0.0707, 0.0187, 0.8122], ["H", "2a", 0.0149, 0.3324, 0.6697], ["H", "2a", 0.0746, 0.7858, 0.6099], ["H", "2a", 0.1447, 0.5975, 0.4519], ["H", "2a", 0.1336, 0.3984, 0.2089], ["H", "2a", 0.1913, 0.75, 0.1098], ["H", "2a", 0.2175, 0.0341, 0.5325], ["H", "2a", 0.2162, 0.2445, 0.0231], ["H", "2a", 0.2728, 0.879, 0.3419], ["H", "2a", 0.2531, 0.4462, 0.504], ["H", "2a", 0.3501, 0.0892, 0.2345], ["H", "2a", 0.3234, 0.4408, 0.8288], ["H", "2a", 0.4062, 0.812, 0.8464], ["H", "2a", 0.4696, 0.9531, 0.7611], ["H", "2a", 0.4585, 0.6005, 0.0373], ["H", "2a", 0.4934, 0.8134, 0.6561], ["N", "2a", 0.1043, 0.9603, 0.5088], ["Br", "2a", 0.3887, 0.2052, 0.623]], "relaxed_in": "r²SCAN+rVV10", "starting_structure": "a measured one from the Crystallography Open Database"}, "values": {"r²SCAN_gap_without_the_coupling_eV": 4.14, "r²SCAN_gap_with_the_coupling_eV": 4.04, "valence_top_at": "near k = (0.5, 0, −0.33)", "conduction_bottom_at": "zone-boundary point k = (0.5, 0, 0)", "valence_spin_splitting_meV": 15, "valence_spin_splitting_coefficient_α_eV_Å": 0.1, "conduction_spin_splitting_meV": 0, "conduction_spin_splitting_coefficient_α_eV_Å": "under 0.05"}, "ground_state": {"method": "r²SCAN+rVV10", "program": "dft", "energy_above_hull_meV_per_atom": 148, "magnetic_order": "none"}, "notes_on_the_results": {"notes": ["Without the coupling, neither edge is a threefold level that lies clear of the other bands, so no split-off energy is given.", "Spins at the valence edge: the band's two branches lie 15 meV apart. The edge lies 0.127 Å⁻¹ from the zone-boundary point k = (0.5, 0, −0.5), where time reversal makes them meet, and 6.4 meV higher than the band there. Near that point they part by 2αk, with a linear coefficient α of 0.10 eV Å along [0 1 0], 0.09 roughly along [1 0 1], and next to nothing at right angles to both. The spins point towards the point or away from it, in a radial pattern, one way where k lies along [1 0 2] and the other way where it lies across that. Their component along any one axis makes up at most 65% of their squared length, with each direction of k weighted by its splitting squared. But the spin–orbit field that splits the branches keeps less to one axis than the spins do, since they follow it more fully along some axes than along others. The field's share, which is the largest α² over the sum of α² along α's three principal axes, is 57%, and counts as the overall share. Rashba's pattern makes up 3% of the spins' squared length, with the same weights.", "Spins at the conduction edge: the band's two branches lie within 1 meV of each other. Near the zone-boundary point k = (0.5, 0, 0) they have no splitting that is linear in k, or one with a coefficient under 0.05 eV Å.", "The remaining notes are on the crystal's structure and ground state.", "Its volume ends 7% smaller and its cell's c ends 7% shorter than in the measured structure from which it began. The calculation leaves out thermal and zero-point expansion."]}, "run_times": {"this_property": ["r²SCAN single point, 2 runs (58 atoms): 8 s (20 k-points) and 19 s (84 k-points) on 16 vCPUs (AMD EPYC).", "r²SCAN single point with band energies, 3 runs (58 atoms, 20 k-points): from 15 s (bands at 22 k-points) to 28 s (bands at 60 k-points) on 16 vCPUs (AMD EPYC), summing to 60 s.", "r²SCAN+SOC single point with band energies (58 atoms, 20 k-points, with a search for the band edges over many further k-points): 2.1 min on 16 vCPUs (AMD EPYC).", "Together these used 57 vCPU-minutes."]}}